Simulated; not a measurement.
{"formula": "Sc2MgPd2", "space_group": "Immm", "property": "relaxed structure and formation energy", "method": {"name": "r²SCAN", "program": "dft", "known_error": "On alloys and other crystals with few anions or none in our tests, it missed measured formation enthalpies by 0.05 eV per atom and volumes by 1.5% on average. Its competing phases and elements may have used any of our builds. Put on one zero, their energies agreed within 0.13 meV per atom in nine of ten, but about one magnetic run in fifty ended in another state."}, "notes": ["A learned potential took the relaxation's first steps, and DFT finished it. No distortion of lower symmetry was looked for, except any that an order of spins or orbitals brings, so the crystal may be unstable against one.", "The hull is built from a list of measured and predicted phases of these elements, in the same method. Most of those were relaxed by a learned potential and then loosely by DFT, which in a few left the potential's cell as it was.", "In our tests the cohesive energies of 22 transition metals missed by 0.4 eV per atom on average, and a compound carries its elements' errors in proportion.", "The states at the Fermi level are averaged over about 0.1 eV.", "The formation energy is relative to hcp Sc (ferromagnetic in r²SCAN, unlike the real metal; the moments lower that metal by about 40 meV per Sc atom), hcp Mg and fcc Pd (ferromagnetic in r²SCAN, unlike the real metal; the moments lower that metal by about 10 meV per Pd atom)."], "structure": {"cell": {"a": 4.372, "b": 5.659, "c": 7.692}, "sites": [["Sc", "4i", 0, 0, 0.2978], ["Mg", "2b", 0, 0.5, 0.5], ["Pd", "4g", 0, 0.2678, 0]], "relaxed_in": "r²SCAN", "before_relaxation": {"source": "a calculated one from the Alexandria database", "space_group": "Immm", "cell": {"a": 4.424, "b": 5.671, "c": 7.693}, "sites": [["Sc", "4i", 0, 0, 0.2987], ["Mg", "2b", 0, 0.5, 0.5], ["Pd", "4g", 0, 0.2667, 0]]}}, "values": {"formation_energy_eV_per_atom": -0.697, "energy_above_hull_meV_per_atom": 41, "cohesive_energy_eV_per_atom": 4.29, "band_gap_eV": 0.0, "states_at_fermi_level_per_eV_per_atom": 0.74, "unenhanced_sommerfeld_coefficient_mJ_per_K2_per_mol_of_atoms": 1.75, "density_g_per_cm3": 5.71, "volume_Å3_per_atom": 19.03, "magnetic_order": "none", "dimensions_of_bonding": 3, "is_polar": false, "nearest_neighbours_Å": {"Pd–Pd": 2.63, "Mg–Pd": 2.66, "Sc–Pd": 2.75}, "neighbours": {"Sc": "6 Pd (2 at 2.75 and 4 at 2.99 Å), 5 Sc (1 at 3.11 and 4 at 3.65 Å) and 4 Mg (2 at 3.17 and 2 at 3.23 Å)", "Mg": "4 Pd at 2.66 Å and 8 Sc (4 at 3.17 and 4 at 3.23 Å)", "Pd": "2 Pd at 2.63 and 3.03 Å, 2 Mg at 2.66 Å and 6 Sc (2 at 2.75 and 4 at 2.99 Å)"}, "lowest_mixture_of_other_formulas": [{"formula": "Sc3Mg2Pd3", "space_group": "P6_3/mcm", "share_of_atoms": 0.8, "formation_energy_eV_per_atom": -0.692, "structure_is_from": "Alexandria"}, {"formula": "ScPd", "space_group": "Pm-3m", "share_of_atoms": 0.2, "formation_energy_eV_per_atom": -0.908, "structure_is_from": "the Materials Project"}], "energy_above_that_mixture_meV_per_atom": 38}, "notes_on_the_results": {"notes": ["The crystal lies 41 meV per atom above another structure of this formula, one from OQMD in space group P4/mbm. That structure has a formation energy of −0.738 eV per atom and 19.2 Å³ per atom, and is listed with 10 atoms in its primitive cell. On its own mesh of k-points, that structure's gap is zero in r²SCAN.", "No lower state came from starting with parallel or opposed spins."]}, "run_times": {"relaxation_and_ground_state": ["The learned potential PET-MAD, first guess at the structure, which DFT may not use (5 atoms): 19 s on 4 vCPUs (Intel Xeon).", "r²SCAN single point, 9 runs: from 7 s (5 atoms, 384 k-points, light settings) to 30 s (10 atoms, 192 k-points, spin-polarised, light settings) on 4 vCPUs, summing to 2.6 min.", "r²SCAN single point, 2 runs (10 atoms, 192 k-points, spin-polarised, light settings): 5 to 15 s each on 16 vCPUs.", "r²SCAN relaxation, 2 runs (5 atoms, 4 steps): 4 s (576 k-points) and 7 s (1,152 k-points) on 16 vCPUs (AMD EPYC).", "r²SCAN single point with band energies (5 atoms, 576 k-points, bands at 356 k-points): 22 s on 4 vCPUs (Intel Xeon).", "Together these used 22 vCPU-minutes."]}}